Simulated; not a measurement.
{"formula": "Ca3MgSn", "space_group": "Cmcm", "property": "Bader charges", "method": {"name": "r²SCAN, with Bader's analysis of the density", "program": "our DFT code", "known_error": "In our tests on over 100 crystals, our DFT code's and VASP's mean charges of an element differed by 0.01 e in the median, and by about 0.3 e at most, in perchlorates, where our DFT code's match a calculation with all the electrons."}, "notes": ["A Bader charge is not an oxidation state: in a salt it's usually smaller, and in an alloy it also counts how the atoms share the space.", "Our own script averages the atoms' charges, and gives any maximum of the density on a bond between two like atoms of a non-metal or metalloid to those atoms.", "Electrons between the atoms, as in an electride, count as an atom's unless the density has a maximum there.", "The values leave out spin–orbit coupling."], "values": {"mean_charges_e": {"Ca": 1.2, "Mg": -0.89, "Sn": -2.7}, "mean_basin_volumes_Å3": {"Ca": 17.9, "Mg": 41.5, "Sn": 57.2}}, "structure": {"cell": {"a": 5.278, "b": 16.058, "c": 7.194}, "sites": [["Ca", "4c", 0, 0.1973, 0.25], ["Ca", "8f", 0, 0.3894, 0.0092], ["Mg", "4c", 0, 0.9898, 0.25], ["Sn", "4c", 0, 0.8032, 0.25]], "relaxed_in": "r²SCAN", "starting_structure": "a calculated one from the Alexandria database"}, "ground_state": {"method": "r²SCAN", "program": "our DFT code", "energy_above_hull_meV_per_atom": 102, "magnetic_order": "none"}, "run_times": {"this_property": ["Our DFT code, r²SCAN single point with Bader charges (10 atoms, 320 k-points): 33 s on 4 vCPUs (AMD EPYC)."]}}